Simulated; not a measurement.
{"formula": "CrTa2O5N", "space_group": "P1", "property": "band gap", "method": {"name": "HSE06, without phonons or spin–orbit coupling, but for the values that name the coupling", "program": "dft", "known_error": "In our tests on 44 magnetic insulators of 3d metals, HSE06 missed the measured gap, mostly an edge of absorption, by 0.7 eV on average, and was usually too wide."}, "notes": ["Whether the gap is direct is judged in the zone of the magnetic cell, which is twice as large as the crystal's primitive cell and folds its bands.", "Excitations within a partly filled d shell can absorb light far below this gap.", "That is with the moments along c, and is only an estimate, since a magnet's band edges may be other states in the two methods.", "The remaining notes are on the crystal's structure and ground state.", "r²SCAN+U can choose the wrong magnetic order, or give one to a crystal that really has none."], "structure": {"cell": {"a": 4.701, "b": 4.701, "c": 9.16, "alpha": 89.79, "beta": 89.93, "gamma": 89.72}, "sites": [["Cr", "1a", 0, 0, 0], ["Cr", "1a", 0.4988, 0.5019, 0.499], ["Ta", "1a", 0.0003, 0.99, 0.337], ["Ta", "1a", 0.0157, 0.0013, 0.6788], ["Ta", "1a", 0.504, 0.4741, 0.8358], ["Ta", "1a", 0.5088, 0.4871, 0.1606], ["O", "1a", 0.1923, 0.1965, 0.4982], ["O", "1a", 0.1949, 0.1954, 0.172], ["O", "1a", 0.2998, 0.6983, 0.335], ["O", "1a", 0.3068, 0.7001, 0.6635], ["O", "1a", 0.3089, 0.6955, 0.0016], ["O", "1a", 0.6945, 0.3039, 0.3333], ["O", "1a", 0.6986, 0.3063, 0.6637], ["O", "1a", 0.7991, 0.8036, 0.4955], ["O", "1a", 0.802, 0.8029, 0.1735], ["O", "1a", 0.8043, 0.8049, 0.8299], ["N", "1a", 0.1966, 0.198, 0.833], ["N", "1a", 0.6996, 0.3025, 0.0027]], "relaxed_in": "r²SCAN+U (U = 1 eV on Cr)", "starting_structure": "a calculated one from the Alexandria database"}, "values": {"band_gap_eV": 3.14, "gap_type": "indirect, but nearly direct", "least_direct_gap_eV": 3.16, "band_gap_with_spin_orbit_eV": 3.14, "sizes_of_the_largest_moments_within_atomic_spheres_μB": {"Cr": 2.47}}, "ground_state": {"method": "r²SCAN+U", "program": "dft", "energy_above_hull_meV_per_atom": 45, "band_gap_eV": 2.06, "band_gap_with_spin_orbit_eV": 2.05, "magnetic_order": "antiferromagnetic"}, "notes_on_the_results": {"notes": ["Spin–orbit coupling doesn't change the gap in r²SCAN+U on this structure, and so is taken not to change HSE06's."]}, "run_times": {"this_property": ["HSE06 single point with band energies (36 atoms, 20 k-points, bands at 6 k-points, spin-polarised): 2.2 min on 16 vCPUs (AMD EPYC)."]}}